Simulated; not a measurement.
{"formula": "LaTiNbO6", "space_group": "C2", "property": "band gap under pressure", "method": {"name": "r²SCAN, from cells of slightly less and more volume with the shape and atoms relaxed, at 0 K", "program": "dft", "known_error": "In our tests of r²SCAN on nine mostly stiff crystals without moments, the gap's dE/d ln V was on average 1.0 eV from the measured one and its dE/dP 7 meV per GPa, though a soft crystal's error per GPa can be many times that."}, "notes": ["The remaining notes are on the crystal's structure and ground state.", "In a wide-gap oxide of Ti, V, Nb, Ta, Mo or W, the gap in r²SCAN is typically 0 to 15% below the measured edge of absorption, by our tests."], "caution": "Some of these results are doubtful; see the notes after them.", "values": {"gap_slope_with_pressure_meV_per_GPa": 1.9, "gap_slope_with_log_volume_eV": -0.23, "least_direct_gap_slope_with_log_volume_eV": -0.62, "hydrostatic_bulk_modulus_GPa": 118}, "structure": {"cell": {"a": 11.191, "b": 8.858, "c": 5.273, "beta": 115.06}, "sites": [["La", "2a", 0, 0, 0], ["La", "2b", 0, 0.3796, 0.5], ["Ti", "4c", 0.236, 0.6059, 0.2023], ["Nb", "4c", 0.2304, 0.77, 0.6955], ["O", "4c", 0.1411, 0.6063, 0.7931], ["O", "4c", 0.1406, 0.1498, 0.4041], ["O", "4c", 0.141, 0.2279, 0.9029], ["O", "4c", 0.1406, 0.7678, 0.2865], ["O", "4c", 0.1404, 0.9343, 0.7724], ["O", "4c", 0.1462, 0.4467, 0.2785]], "relaxed_in": "r²SCAN", "starting_structure": "a calculated one from the Materials Project"}, "ground_state": {"method": "r²SCAN", "program": "dft", "energy_above_hull_meV_per_atom": 14, "band_gap_eV": 3.74, "magnetic_order": "none"}, "notes_on_the_results": {"notes": ["With 2% less and more volume (steps of 0.02 in ln V), and the shape and atoms relaxed, the pressure changes by +2.49 and −2.22 GPa, which is a bulk modulus of 118 GPa. Each 1% of volume changes a by 0.48%, b by 0.28% and c by 0.11%, and the angles too.", "The r²SCAN gap changes by +6 meV when squeezed and by −3 meV when stretched, so dE/d ln V is −0.23 eV and dE/dP is 1.9 meV per GPa. The two sides differ, so that slope is rough.", "The least direct gap changes by +13 meV when squeezed and by −12 meV when stretched, so its dE/d ln V is −0.62 eV and its dE/dP is 5.3 meV per GPa.", "A slope of under 1 eV in the volume is within the method's error, so even its sign is unsure.", "The remaining notes are on the crystal's structure and ground state.", "The crystal lies 14 meV per atom above another structure of this formula, one from the Materials Project in space group Pna2_1."]}, "run_times": {"this_property": ["r²SCAN relaxation in a fixed cell, 9 runs (18 atoms, 175 k-points): from 21 s (3 steps) to 66 s (7 steps) on 16 vCPUs (AMD EPYC), summing to 6.4 min.", "r²SCAN single point with band energies, 3 runs (18 atoms, bands at 60 k-points): from 13 s (45 k-points) to 13 s (36 k-points) on 16 vCPUs (AMD EPYC), summing to 39 s.", "Together these used 1.9 vCPU-hours."]}}